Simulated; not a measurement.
{"formula": "Rb4CmF10", "space_group": "P-1", "property": "magnetic ground state among collinear orders", "method": {"name": "r²SCAN", "program": "dft", "known_error": "On compounds of Ce, Yb and the actinides in our tests, it told rightly whether a magnet has a net moment or is an antiferromagnet in 29 of 41, and gave moments to 30 of 43 that have no magnetic order."}, "notes": ["The moments are spins alone, and a site's is that within a sphere whose radius is about 0.4 of its atom's shortest bond.", "A label such as F3 counts that element's sites, in the structure's order.", "The values with spin–orbit coupling rest on a further run, with no atom moved and the spins started along c. All the others leave it out.", "Nearly all the compounds of Cm from which the hull is built are copies of like elements' compounds, so a missing competing phase is likelier than usual.", "A partly filled 5f shell has several states in r²SCAN, and a calculation can end in one that is up to 0.1 eV per atom above the lowest, with another gap and another ranking of the magnetic orders. An order of the 5f electrons can distort a crystal far more here than it really does: in our tests it strained a cubic one by 3.5%.", "The moments on curium are the spins alone, without the orbital moment, which opposes the spin and is usually as large or larger. The real moments on curium, and their order, may be quite different, or they may vanish.", "r²SCAN puts the filled 5f levels of curium too high and the empty ones too low, so the real gap may be much wider than r²SCAN's, as it was by 1.5 to 2 eV in our tests of three dioxides."], "caution": "Some of these results are doubtful; see the notes after them.", "structure": {"cell": {"a": 6.004, "b": 7.514, "c": 7.72, "alpha": 78.77, "beta": 67.35, "gamma": 67.36}, "sites": [["Rb", "2i", 0.2268, 0.3922, 0.1643], ["Rb", "2i", 0.3868, 0.8102, 0.4115], ["Cm", "1a", 0, 0, 0], ["F", "2i", 0.0462, 0.0832, 0.2418], ["F", "2i", 0.1323, 0.2407, 0.9078], ["F", "2i", 0.1666, 0.4961, 0.5039], ["F", "2i", 0.2901, 0.7578, 0.0942], ["F", "2i", 0.3695, 0.9136, 0.7609]], "relaxed_in": "r²SCAN", "starting_structure": "a guess, made by putting other elements into another crystal's structure, with its cell estimated from like compounds, by learned potentials and a fit to DFT's volumes"}, "values": {"magnetic_order": "ferrimagnetic", "kind_of_order_is_decided_in_this_method": false, "net_moment_μB_per_formula_unit": 4.0, "magnetisation_T": 0.16, "site_moments_μB": {"Cm": 5.02, "F3": -0.48, "F2": -0.11, "F5": -0.05, "F4": -0.03, "F1": -0.05}, "with_spin_orbit": {"sizes_of_spin_moments_μB": {"Cm": 4.73, "F": {"from": 0.02, "to": 0.48}}, "net_spin_moment_μB_per_formula_unit": 3.83}, "without_it_on_the_same_k_points": {"sizes_of_spin_moments_μB": {"Cm": 5.02, "F": {"from": 0.03, "to": 0.48}}, "net_spin_moment_μB_per_formula_unit": 4.0}, "list_of_orders": [{"order": "parallel spins on Cm with F3 opposed", "energy_meV_per_magnetic_atom": 0}, {"order": "spins opposed in none of the Cm–Cm pairs at 6.00 Å, none at 7.51 Å and all at 7.72 Å, with other directions of the spins on F (a net 1.0 μB per formula unit)", "energy_meV_per_magnetic_atom": 0.8}, {"order": "spins opposed in none of the Cm–Cm pairs at 6.00 Å, none at 7.51 Å and all at 7.72 Å", "energy_meV_per_magnetic_atom": 0.8}, {"order": "spins opposed in half of the Cm–Cm pairs at 6.00 Å, none at 7.51 Å and none at 7.72 Å", "energy_meV_per_magnetic_atom": 1.0}, {"order": "spins opposed in all of the Cm–Cm pairs at 6.00 Å, all at 7.51 Å and all at 7.72 Å", "energy_meV_per_magnetic_atom": 2.0}]}, "ground_state": {"method": "r²SCAN", "program": "dft", "energy_above_hull_meV_per_atom": 21}, "notes_on_the_results": {"notes": ["By their coarse meshes of k-points, the list's energies can be several meV off.", "The crystal's relaxation began in space group I4/m with 15 atoms in the primitive cell, and didn't keep that symmetry.", "The magnetic order is undecided, since the lowest states are too close to rank with confidence. One of them has a net moment of 1.0 μB per formula unit, and the values are for another.", "This is the lowest state found from 24 collinear starts. The list's distances and energies, per Cm, are from rougher runs with fewer k-points, on one structure close to the final one. Spins are opposed in all of the contacts between its F₂ radicals and their nearest Cm atoms, at 4.89 to 4.98 Å. In the list, each spin on F was started as it lies to its nearest metal spin in this state, unless it has other directions. Spins are parallel on the metal atoms, but some on F are opposed to them, so it's in effect a ferrimagnet. The list leaves out further states."]}}